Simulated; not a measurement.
{"step": "Si• + NH₃ → Si–NH₂ + H", "site": "a dangling bond on Si, backed by two Si and one O", "place": "0.5 Å into the Si from interface 1, the upper (001) face of Si under SiO₂", "stack": "HfO₂/SiO₂ on Si(001) (model 2)", "series": ["a molecule that passivates one dangling bond and frees an H atom (at H100, a dangling bond on Si, backed by two Si and one O) in a stack of HfO₂/SiO₂ on Si(001) (model 2), by the molecule"], "model": "The clean cell has 289 atoms and is 10.9 × 10.9 Å in the plane. It repeats 16 Å of Si, 6 Å of amorphous SiO₂, 11 Å of amorphous HfO₂ and 6 Å of amorphous SiO₂, with no vacuum. The cell is a periodic stack of 16 Å of Si(001), at its own r²SCAN lattice in the plane, and 11 Å of amorphous HfO₂, of about 9.3 g/cm³, with 6 Å of amorphous SiO₂ between them on each side. The channel's two faces have 24 Si–O and 4 Si–H bonds, and 2 Si–Si between their own atoms. The film has just enough oxygen to close every shell. The learned potentials NEP89 and PET-MAD melted the film and cooled it over about 160 ps, with restraints that kept the faces' chosen bonds, the layers and a small dipole, and kept it from crystallising. It was chosen from several such quenches for a clean gap and a weak field in the channel, in r²SCAN. r²SCAN made and undid 48 defects in it, to let it settle, and relaxed its atoms and its period. A real interface has many local structures, and this is only one model. The disorder of so small a cell leaves a built-in field of about 0.6 V/nm in the film, in HSE06, which shifts its levels with depth.", "method": "Plane-wave PAW DFT in our DFT code, with waves that fade out about a cutoff of 510 eV and end at 561, the one k-point (¼, ¼, ¼) and 0.01 eV of Gaussian smearing. A model of springs sketched routes for this step, with its possible partners and the sides from which they meet. A learned potential followed those, and proposed 4 routes. The meta-GGA r²SCAN took a single point at each one's top, and relaxed the ends of each, with all atoms free in a fixed lattice. It ran a climbing-image nudged elastic band of five inner images on 2 of them, and the one with about the lowest top is given, with a preference for the named bonds and for low ends. The screened hybrid HSE06 then relaxed that route's ends and band again. The values in the double range-separated hybrid HISS and the long-range corrected hybrid LC-ωPBE are single points on HSE06's structures. The values in r²SCAN+rVV10 and the GGA RPBE are single points on r²SCAN's structures. The periodic images of each stage's fitted dipole are removed by this study's own model of layered dielectrics. Every functional's start, top and end were solved with a search for lower electronic states. This is one step at one site of one model, and another mechanism can be lower. The energies have no vibrations, tunnelling or temperature.", "known_errors": "Against 10 measured activation energies of H₂'s reaction with dangling bonds and of the H's loss, with zero-point terms, HSE06 was 0.35 eV off on average (16% of their size). That missed our marks, but beat predicting no change between like cases. The others' mean misses were: HISS 0.36 eV (17%), r²SCAN 0.39 eV (18%). At the Si and Ge of a channel, its barriers counted from H₂ in the gas were on average 0.33 eV too low (21%), and its energies to free an H atom 0.48 eV too high (18%). Some of the measured barriers count from H₂ dissolved in the oxide, which could move that first error by 0.1 eV (6%) either way. Those are all in Si, SiGe, SiC or SiO₂, and no other material's, passivant's or step's energy was checked. In 162 cases drawn at random, a wider search from another seed found a top over 0.1 eV lower in r²SCAN for 11, by up to 1.05 eV (65% of its barrier). In 124 cases, VASP's r²SCAN barrier on the same structures differed by 0.01 eV on average (0.9%). A site alone was relaxed once from the clean stack's structure, with no search for lower forms. ", "notes": ["In HSE06 and r²SCAN the step between the relaxed ends differs from its name, as Si89–N290 is bonded at both ends.", "In HSE06 and r²SCAN the H that is given off ends bonded to Si90, and not as a free atom.", "In HSE06, HISS, LC-ωPBE, r²SCAN, r²SCAN+rVV10 and RPBE the start has an electron in the stack's own bands, or on atoms further from the site. Its energy then may depend on this thin cell, so no barrier or reaction energy uses it."], "conventions": "The reaction energy is the end's less the start's. Each is this route's own local minimum, with the reactants or the products side by side, and their lowest form can lie well under it. Atoms keep their numbers in the clean stack, but for added ones and the site's own H, which follow those, and z runs across the layers. Each near atom is given in one periodic image, so a bond may cross the cell's edge. An IAO charge is an atom's charge in our DFT code's intrinsic atomic orbitals.", "bonds_in_HSE06": {"broken": ["Si81–Si90", "N290–H293"], "formed": ["Si90–H293"]}, "reverse_barrier_eV": {"HSE06": 1.44, "HISS": 1.71, "LC-ωPBE": 1.75, "r²SCAN": 1.43, "r²SCAN+rVV10": 1.42, "RPBE": 1.18}, "eV over the neutral dangling bond alone and NH₃ in the gas": {"top": {"HSE06": 0.04, "HISS": 0.16, "LC-ωPBE": 0.21, "r²SCAN": -0.19, "r²SCAN+rVV10": -0.42, "RPBE": 0.24}, "end": {"HSE06": -1.4, "HISS": -1.55, "LC-ωPBE": -1.54, "r²SCAN": -1.62, "r²SCAN+rVV10": -1.84, "RPBE": -0.94}}, "paths": {"HSE06": {"distance_along_it_angstrom": [0.0, 0.85, 1.67, 2.33, 3.19, 4.16, 4.87], "uncorrected_energy_eV": [0.0, 0.04, 0.26, 0.84, -0.11, -0.55, -0.6], "lengths_angstrom": {"Si81–Si90": [2.44, 2.45, 2.48, 2.53, 2.84, 3.08, 3.19], "Si89–N290": [1.92, 1.92, 1.94, 1.83, 1.7, 1.7, 1.7], "Si90–H293": [3.28, 3.05, 2.68, 1.9, 1.49, 1.48, 1.48], "N290–H293": [1.02, 1.02, 1.03, 1.46, 2.39, 3.02, 3.28]}}, "r²SCAN": {"distance_along_it_angstrom": [0.0, 0.95, 1.64, 2.37, 3.2, 4.69, 4.82], "uncorrected_energy_eV": [0.0, 0.04, 0.2, 0.72, -0.21, -0.72, -0.72], "lengths_angstrom": {"Si81–Si90": [2.44, 2.44, 2.49, 2.54, 2.8, 3.17, 3.18], "Si89–N290": [1.93, 1.92, 1.93, 1.83, 1.7, 1.7, 1.7], "Si90–H293": [3.28, 3.01, 2.75, 1.93, 1.49, 1.48, 1.48], "N290–H293": [1.02, 1.02, 1.04, 1.44, 2.36, 3.23, 3.26]}}}, "hydrogen's_vibrations_in_r²SCAN": {"moving_atoms_with_all_others_held": ["H293"], "harmonic_modes_per_cm": {"start": [1043, 1191, 3318], "top": ["1203i", 957, 1053], "end": [598, 752, 2184]}, "zero_point_energy_to_add_eV": {"barrier": {"H": -0.22, "D": -0.155}, "reverse_barrier": {"H": -0.094, "D": -0.067}, "reaction_energy": {"H": -0.125, "D": -0.089}}}, "rates": {"about": "Estimates as (kT/h) exp(−barrier/kT), with any zero-point term above, and with no entropy or tunnelling. They are for atoms that already lie as at that end, so the supply of a reactant isn't in them. A barrier under 0.15 eV has none, nor has a path with no top between its ends, or an end that is held or that lies over a dip. The isotope ratio is from the harmonic partition functions of the modes above. An error of 0.1 eV is a factor of 18 at 125 °C, and of 6 at 400 °C.", "reverse at 125 °C": {"log10_per_second": {"HSE06": -4.1, "HISS": -7.5, "LC-ωPBE": -8.0, "r²SCAN": -4.0, "r²SCAN+rVV10": -3.9, "RPBE": -0.8}, "spread_in_decades": 7.2, "rate_over_that_with_D_for_every_moving_H": 2.5}, "reverse at 400 °C": {"log10_per_second": {"HSE06": 3.1, "HISS": 1.0, "LC-ωPBE": 0.7, "r²SCAN": 3.1, "r²SCAN+rVV10": 3.2, "RPBE": 5.0}, "spread_in_decades": 4.3, "rate_over_that_with_D_for_every_moving_H": 1.8}}, "electrons_in_HSE06": {"gap of Si, eV": 1.13, "start": {"iao_charges": {"N290": -0.72, "H291": 0.36, "H292": 0.36, "H293": 0.36, "Si89": 0.85}, "hirshfeld_spins": {"Si90": 0.04, "Si76": 0.03, "Si89": 0.03, "Si67": 0.03}}, "top": {"iao_charges": {"N290": -0.78, "H291": 0.33, "H292": 0.33, "H293": 0.11, "Si89": 0.92}, "hirshfeld_spins": {"Si90": 0.2, "Si81": 0.17, "H293": 0.15, "N290": 0.12}, "localised orbitals over the valence edge of Si": [{"eV": 1.31, "spin": "down", "filling": 0.0, "largest_shares": {"H293": 0.17, "Si81": 0.16, "Si90": 0.12, "N290": 0.06}}]}, "end": {"iao_charges": {"N290": -0.95, "H291": 0.32, "H292": 0.32, "H293": -0.1, "Si89": 0.97}, "hirshfeld_spins": {"Si81": 0.45, "Si90": 0.08}, "localised orbitals over the valence edge of Si": [{"eV": 1.16, "spin": "down", "filling": 0.0, "largest_shares": {"Si81": 0.34, "Si90": 0.05}}]}}, "ends_in_HSE06": {"start": [{"atom": "N290", "bonds_angstrom": {"H293": 1.02, "H291": 1.02, "H292": 1.021, "Si89": 1.922}, "bond_angles_degrees": [107.2, 107.8, 107.9, 110.1, 111.4, 112.3]}, {"atom": "H291", "bonds_angstrom": {"N290": 1.02}}, {"atom": "H292", "bonds_angstrom": {"N290": 1.021}}, {"atom": "H293", "bonds_angstrom": {"N290": 1.02}}, {"atom": "Si89", "bonds_angstrom": {"O97": 1.634, "N290": 1.922, "Si86": 2.304, "Si83": 2.305}, "bond_angles_degrees": [96.2, 108.0, 111.1, 111.5, 112.7, 115.6]}], "end": [{"atom": "N290", "bonds_angstrom": {"H291": 1.007, "H292": 1.007, "Si89": 1.703}, "bond_angles_degrees": [111.5, 121.6, 122.6]}, {"atom": "H291", "bonds_angstrom": {"N290": 1.007}}, {"atom": "H292", "bonds_angstrom": {"N290": 1.007}}, {"atom": "H293", "bonds_angstrom": {"Si90": 1.48}}, {"atom": "Si89", "bonds_angstrom": {"O97": 1.653, "N290": 1.703, "Si83": 2.32, "Si86": 2.335}, "bond_angles_degrees": [104.4, 105.3, 110.1, 111.4, 111.7, 113.6]}]}, "near_atoms_in_HSE06_angstrom": {"start": {"H293": [-0.51, -0.74, 0.53], "N290": [-1.26, -1.4, 0.74], "Si90": [1.73, 1.32, -0.7], "H292": [-1.98, -0.89, 1.24], "H291": [-0.88, -2.11, 1.37], "O101": [2.08, 0.88, 0.89], "Si89": [-1.99, -2.2, -0.85], "Si81": [-0.28, 2.04, -1.86], "Si82": [2.31, -0.55, -2.0], "O136": [1.94, -0.32, 3.05], "O102": [-1.21, 3.56, 0.61], "Si86": [-3.1, -0.57, -2.02], "O99": [-3.1, 2.05, -0.15], "Si91": [-2.01, 3.13, -0.72], "Si83": [-0.37, -3.35, -2.02], "O98": [2.18, -3.37, -0.15], "O97": [-3.03, -3.2, -0.08], "Si95": [3.29, 3.1, -0.77], "Si94": [-4.18, 0.88, -0.54], "O105": [-4.43, 0.07, 0.87], "O243": [0.46, 3.85, 2.46], "Si216": [-0.49, 4.69, 1.44], "O283": [-3.9, 0.22, 3.46], "O103": [0.4, -5.17, 0.58], "Si146": [-4.95, -0.34, 2.35], "O255": [-4.98, -1.97, 2.43], "O180": [-1.1, -3.9, 4.21], "Si96": [-4.29, -4.23, -0.41], "Si78": [-4.54, -1.95, -3.26], "Si75": [-1.83, -4.74, -3.23], "O221": [-1.66, -5.33, 2.14]}, "top, those over 0.1 Å from the start": {"H293": [0.0, 0.0, 0.0], "N290": [-0.97, -1.01, 0.44], "Si90": [1.45, 1.13, -0.5], "H292": [-1.56, -0.42, 1.02], "H291": [-0.39, -1.56, 1.08], "O101": [2.36, 0.93, 0.95], "Si89": [-1.9, -2.01, -0.76], "Si81": [-0.39, 2.07, -1.96], "O97": [-2.97, -3.06, -0.07], "Si95": [3.03, 3.01, -0.7], "O255": [-4.87, -2.0, 2.47], "Si96": [-4.2, -4.13, -0.38]}, "end, those over 0.1 Å from the start": {"H293": [0.53, 1.5, 0.42], "N290": [-1.17, -1.29, 0.64], "Si90": [1.86, 1.37, -0.21], "H292": [-1.56, -0.51, 1.13], "H291": [-0.49, -1.77, 1.21], "O101": [2.92, 1.0, 1.03], "Si89": [-1.97, -2.07, -0.64], "Si81": [-0.55, 2.13, -2.16], "Si82": [2.16, -0.41, -1.81], "O136": [2.04, -0.38, 3.03], "O102": [-1.12, 3.55, 0.49], "Si83": [-0.49, -3.28, -1.96], "O97": [-3.11, -3.17, -0.14], "Si95": [3.21, 3.24, -0.7], "O243": [0.51, 3.78, 2.41], "O283": [-3.65, 0.13, 3.45], "Si146": [-4.73, -0.48, 2.42], "O255": [-4.68, -2.11, 2.41], "O180": [-1.05, -3.99, 4.21], "O221": [-1.65, -5.46, 2.13]}}, "other_routes_in_r²SCAN": ["Its top lies 0.55 eV over the given one's."], "run_times": ["r²SCAN relaxation in our DFT code (289 atoms): 183 s on 16 vCPUs (AMD EPYC).", "r²SCAN single point with a search for lower states in our DFT code, 2 runs (288 to 289 atoms): 187 to 261 s each on 32 vCPUs (AMD EPYC, Intel Xeon).", "sketches of the reaction's routes from a model of springs: 5 s on 2 vCPUs (AMD EPYC).", "searches for saddles and their ends with a learned potential, and not DFT (292 atoms): 313 s on one shared H100.", "r²SCAN single point in our DFT code, 4 runs (292 atoms): 145 to 223 s each on 16 vCPUs (AMD EPYC).", "r²SCAN relaxation of a reaction's end in our DFT code, 11 runs (288 to 292 atoms): 303 to 969 s each on 16 vCPUs (AMD EPYC, AMD EPYC 9755, Intel Xeon, Intel Xeon 6975P-C).", "r²SCAN elastic band in our DFT code, 2 runs (292 atoms): 2,882 to 7,343 s each on 32 vCPUs (Intel Xeon).", "r²SCAN single point with a search for lower states in our DFT code, 3 runs (292 atoms): 20 to 28 s each on one H100.", "HSE06 relaxation in our DFT code (289 atoms): 627 s on 32 vCPUs (AMD EPYC).", "HSE06 single point with a search for lower states in our DFT code, 2 runs (288 to 289 atoms): 57 to 73 s each on one H200.", "HSE06 relaxation of a reaction's end in our DFT code, 2 runs (292 atoms): 42 to 51 s each on one H100.", "HSE06 elastic band in our DFT code (292 atoms): 510 s on one H100.", "HSE06 single point with a search for lower states in our DFT code, 3 runs (292 atoms): 67 to 92 s each on one H100.", "HSE06 relaxation of a reaction's end in our DFT code (288 atoms): 33 s on one H200.", "HISS single point with a search for lower states in our DFT code, 3 runs (292 atoms): 83 to 111 s each on one H100.", "HISS single point with a search for lower states in our DFT code, 2 runs (288 to 289 atoms): 76 to 122 s each on one H200.", "RPBE single point with a search for lower states in our DFT code, 3 runs (292 atoms): 17 to 21 s each on one H100.", "RPBE single point with a search for lower states in our DFT code, 2 runs (288 to 289 atoms): 129 to 229 s each on 32 vCPUs (AMD EPYC).", "r²SCAN+rVV10 single point with a search for lower states in our DFT code, 3 runs (292 atoms): 21 to 30 s each on one H100.", "r²SCAN+rVV10 single point with a search for lower states in our DFT code, 2 runs (288 to 289 atoms): 217 to 269 s each on 32 vCPUs (AMD EPYC).", "LC-ωPBE single point with a search for lower states in our DFT code, 3 runs (292 atoms): 165 to 277 s each on one H100.", "LC-ωPBE single point with a search for lower states in our DFT code, 2 runs (288 to 289 atoms): 136 to 143 s each on one H200.", "r²SCAN displacements of hydrogen in our DFT code, 3 runs (292 atoms): 1,177 to 2,188 s each on 16 vCPUs (AMD EPYC 9755, Intel Xeon Platinum 8259CL)."]}